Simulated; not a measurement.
{"formula": "Ca2MgPt2Ge3", "space_group": "Cm", "property": "plasma frequency and Fermi velocity", "method": {"name": "r²SCAN", "program": "The DFT code and BoltzTraP2 26.3.1", "known_error": "In our tests on 28 metals, its plasma frequencies missed the measured ones by 13% in the median and were mostly too high, most of all in the magnets Fe and FeSn, at 1.7 and 2.6 times the measured."}, "notes": ["BoltzTraP2 interpolated the bands from 2807 irreducible k-points. The sums over the Fermi surface are at 300 K, without spin–orbit coupling. The plasma frequency is Drude's, unscreened. All electrons are taken to have one mean free path λ, which isn't calculated. Correlations that make electrons heavier are left out."], "structure": {"cell": {"a": 10.426, "b": 4.295, "c": 6.946, "beta": 92.25}, "sites": [["Ca", "2a", 0, 0, 0], ["Ca", "2a", 0.1521, 0, 0.5175], ["Mg", "2a", 0.4255, 0, 0.317], ["Pt", "2a", 0.2797, 0, 0.9941], ["Pt", "2a", 0.8689, 0, 0.5347], ["Ge", "2a", 0.4406, 0, 0.7128], ["Ge", "2a", 0.707, 0, 0.8174], ["Ge", "2a", 0.7236, 0, 0.2148]], "relaxed_in": "r²SCAN", "starting_structure": "a calculated one from the Open Quantum Materials Database"}, "values": {"plasma_frequency_eV": 3.77, "rms_fermi_velocity_1e5_m_per_s": 5.71, "resistivity_times_mean_free_path_1e-16_ohm_m2": 21.2, "lowest_plasma_frequency_eV": 2.85, "highest_plasma_frequency_eV": 4.76, "resistivity_times_mean_free_path_along_best_axis_1e-16_ohm_m2": 13.5, "resistivity_times_mean_free_path_along_worst_axis_1e-16_ohm_m2": 35.0}, "ground_state": {"method": "r²SCAN", "program": "dft", "energy_above_hull_meV_per_atom": 70, "magnetic_order": "none"}, "notes_on_the_results": {"notes": ["The plasma frequency is 4.76 eV along b, 3.45 normal to the bc plane and 2.85 along c, with a root mean square of 3.77. On their own k-mesh, these sums have 0.33 states per eV and atom at the Fermi level.", "The resistivity times λ is 13.5 × 10⁻¹⁶ Ω m² along b, 25.8 at 3° from a and 35.0 at 3° from the normal to the ab plane, with a harmonic mean of 21.2."]}, "run_times": {"this_property": ["r²SCAN single point with band energies, 8 runs (8 atoms, 288 k-points): from 16 s (bands at 148 k-points) to 31 s (bands at 1,404 k-points) on 16 vCPUs (AMD EPYC), summing to 3.4 min.", "BoltzTraP2, band interpolation and Boltzmann transport, 4 runs (8 atoms): from 5 s (3 bands, 148 irreducible k-points) to 43 s (4 bands, 2,807 irreducible k-points) on 4 vCPUs (AMD EPYC), summing to 62 s.", "Together these used 59 vCPU-minutes."]}}